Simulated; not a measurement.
{"formula": "BaTiO3", "space_group": "R3m", "property": "Raman spectrum", "method": {"name": "harmonic modes at Γ, from force constants, Born charges and Raman tensors by perturbation theory in r²SCAN, with Placzek's formula for a powder's areas at 532 nm and 300 K, off resonance", "program": "The DFT code, with our own scripts for the modes, their symmetries and their areas", "known_error": "In our tests on 40 insulators, half of 110 measured Raman lines were met within 1.4%, and nine in ten within 7%; the line of largest area was the one that is measured strongest in 8 of 10 crystals (whose spectra we took from memory), and no efficiency was set against a measured one."}, "notes": ["Strongest means of largest area. Widths aren't calculated, and a narrow line may stand taller.", "Stability away from Γ wasn't calculated.", "The remaining notes are on the crystal's structure and ground state.", "The gap in r²SCAN is typically 20 to 30% too narrow, by our tests."], "values": {"lines_allowed_by_symmetry": 7, "strongest_line_cm-1": 303, "strongest_line_percent_of_area": 41, "strongest_line_efficiency_1e-9_per_cm_per_sr": 2400, "total_efficiency_1e-9_per_cm_per_sr": 5800, "lines": [{"frequency_cm-1": 170, "symmetry": "E", "area_percent_of_strongest": 2, "kinetic_energy_and_motion": "O 42%, Ba 40%, Ti 18%"}, {"frequency_cm-1": 172, "symmetry": "A1", "area_percent_of_strongest": 2, "kinetic_energy_and_motion": "Ba 41%, O 34%, Ti 25%"}, {"frequency_cm-1": 243, "symmetry": "E", "area_percent_of_strongest": 76, "kinetic_energy_and_motion": "Ti 61%, O 38%; stretches Ti–O"}, {"frequency_cm-1": 303, "symmetry": "A1", "area_percent_of_strongest": 100, "kinetic_energy_and_motion": "Ti 54%, O 46%; stretches Ti–O"}, {"frequency_cm-1": 307, "symmetry": "E", "area_percent_of_strongest": 10, "kinetic_energy_and_motion": "O 100%"}, {"frequency_cm-1": 478, "symmetry": "E", "area_percent_of_strongest": 10, "kinetic_energy_and_motion": "O 100%; stretches Ti–O"}, {"frequency_cm-1": 541, "symmetry": "A1", "area_percent_of_strongest": 43, "kinetic_energy_and_motion": "O 100%; stretches Ti–O"}], "optical_modes_by_where_symmetry_allows_them": {"Raman and infrared": "3A1 + 4E", "neither Raman nor infrared": "A2"}, "mean_electronic_permittivity": 5.25}, "measured": ["The measured highest Raman-active phonon that isn't an LO mode is 522 cm⁻¹, at a low temperature, by Raman spectroscopy, on a single crystal (Tenne et al., Physical Review B, 2004).", "A measured frequency includes anharmonicity, which a harmonic one leaves out, and a mode that the measurement doesn't see can lie higher.", "Measured on BaTiO3 (P4mm): electronic permittivity 5.4.", "Measured on BaTiO3 (P4mm): electronic permittivity 5.76 (square of refractive index)."], "structure": {"cell": {"a": 5.68, "c": 6.994}, "sites": [["Ba", "3a", 0, 0, 0], ["Ti", "3a", 0, 0, 0.4866], ["O", "9b", 0.1635, 0.8365, 0.3496]], "relaxed_in": "r²SCAN", "starting_structure": "a measured one from the Crystallography Open Database"}, "ground_state": {"method": "r²SCAN", "program": "dft", "energy_above_hull_meV_per_atom": 0, "magnetic_order": "none"}, "notes_on_the_results": {"notes": ["Polar modes are given at their transverse frequencies, with only the Raman area that is scattered near those. Their longitudinal and oblique waves scatter at other frequencies, up to 708 cm⁻¹, and are left out of the lines, the total and the shares."]}, "run_times": {"this_property": ["r²SCAN DFPT Γ-point phonons, permittivity and Born charges with their ground state (5 atoms, 128 k-points, 128-point k-mesh for the field's response in a reduced basis): 1.9 min on 4 vCPUs (AMD EPYC).", "r²SCAN DFPT Raman tensors and χ⁽²⁾ with their ground state (5 atoms, 4×4×4 k-mesh, 8×8×8 k-mesh for the field's response in a reduced basis): 60 s on 16 vCPUs (AMD EPYC).", "Together these used 24 vCPU-minutes."]}}